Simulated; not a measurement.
{"formula": "Ce3Ag4Sn4", "space_group": "Immm", "property": "relaxed structure and formation energy", "method": {"name": "r²SCAN", "program": "dft", "known_error": "On alloys and other crystals with few anions or none in our tests, it missed measured formation enthalpies by 0.05 eV per atom and volumes by 1.5% on average."}, "notes": ["A learned potential took the relaxation's first steps, and DFT finished it. No distortion of lower symmetry was looked for, except any that an order of spins or orbitals brings, so the crystal may be unstable against one.", "The values with spin–orbit coupling rest on a further run, with no atom moved and the spins started along c. All the others leave it out.", "The hull is built from a list of measured and predicted phases of these elements, in the same method. Most of those were relaxed by a learned potential and then loosely by DFT, which in a few left the potential's cell as it was.", "In our tests the cohesive energies of 22 transition metals missed by 0.4 eV per atom on average, and a compound carries its elements' errors in proportion.", "The states at the Fermi level are averaged over about 0.1 eV.", "A label such as Ce1 counts that element's sites, in the structure's order.", "The formation energy is relative to fcc Ce, fcc Ag and grey Sn.", "Our list of phases has no other structure of this formula, so none was compared.", "r²SCAN leaves the 4f electron of trivalent Ce at the Fermi level, which can make an insulator a metal. A partly filled 4f shell has several states in r²SCAN, and a calculation can end in one that is up to 0.1 eV per atom above the lowest. r²SCAN puts grey tin, the reference for Sn, about 0.1 eV per atom too far below white tin, the metal (against the real difference in Mehl et al., arXiv:2010.07168). So a metal's formation energy can be about 0.1 eV too high for each Sn atom, as our fit to measured intermetallics also finds, with a wide scatter. That changes its energy above the hull only where elemental Sn is a competing phase.", "r²SCAN can give a metal moments that are too large, or that the real one lacks, and can choose the wrong order.", "The moment on Ce is the spin alone, without the orbital moment, which opposes the spin and is usually larger."], "structure": {"cell": {"a": 4.717, "b": 7.391, "c": 15.652}, "sites": [["Ce", "2a", 0, 0, 0], ["Ce", "4j", 0.5, 0, 0.3689], ["Ag", "8l", 0, 0.3073, 0.3311], ["Sn", "4h", 0, 0.193, 0.5], ["Sn", "4i", 0, 0, 0.2161]], "relaxed_in": "r²SCAN", "before_relaxation": {"source": "a calculated one from the Materials Project", "space_group": "Immm", "cell": {"a": 4.736, "b": 7.423, "c": 15.59}, "sites": [["Ce", "2a", 0, 0, 0], ["Ce", "4j", 0.5, 0, 0.3703], ["Ag", "8l", 0, 0.3061, 0.3308], ["Sn", "4h", 0, 0.1946, 0.5], ["Sn", "4i", 0, 0, 0.2154]]}}, "values": {"formation_energy_eV_per_atom": -0.573, "energy_above_hull_meV_per_atom": 0, "cohesive_energy_eV_per_atom": 3.89, "band_gap_eV": 0.0, "states_at_fermi_level_per_eV_per_atom": 0.31, "unenhanced_sommerfeld_coefficient_mJ_per_K2_per_mol_of_atoms": 0.73, "density_g_per_cm3": 8.07, "volume_Å3_per_atom": 24.81, "magnetic_order": "antiferromagnetic", "kind_of_order_is_decided_in_this_method": true, "net_moment_μB_per_formula_unit": 0.0, "formation_energy_with_spin_orbit_eV_per_atom": -0.569, "band_gap_with_spin_orbit_eV": 0.0, "states_at_fermi_level_with_spin_orbit_per_eV_per_atom": 0.28, "dimensions_of_bonding": 3, "is_polar": false, "nearest_neighbours_Å": {"Ag–Sn": 2.77, "Ce–Sn": 3.27, "Ce–Ag": 3.33}, "neighbours": {"Ce1": "6 Sn (4 at 3.27 and 2 at 3.38 Å) and 8 Ag at 3.82 Å", "Ce2": "6 Ag (4 at 3.33 and 2 at 3.44 Å), 6 Sn (2 at 3.36 and 4 at 3.44 Å) and 3 Ce (1 at 4.10 and 2 at 4.23 Å) [2 more Sn at 3.93 Å]", "Ag": "4 Sn (1 at 2.77, 2 at 2.85 and 1 at 2.90 Å), 1 Ag at 2.85 Å and 5 Ce (2 at 3.33, 1 at 3.44 and 2 at 3.82 Å) [2 more Ag at 3.57 Å]", "Sn1": "2 Ag at 2.77 Å, 1 Sn at 2.85 Å and 6 Ce (2 at 3.27 and 4 at 3.44 Å)", "Sn2": "6 Ag (4 at 2.85 and 2 at 2.90 Å) and 3 Ce (2 at 3.36 and 1 at 3.38 Å) [2 more Ce at 3.93 Å]"}, "lowest_mixture_of_other_formulas": [{"formula": "CeAgSn", "space_group": "P6_3mc", "share_of_atoms": 0.636, "formation_energy_eV_per_atom": -0.652, "structure_is_from": "the Materials Project"}, {"formula": "Ce2Sn5", "space_group": "Cmmm", "share_of_atoms": 0.212, "formation_energy_eV_per_atom": -0.603, "structure_is_from": "the Materials Project"}, {"formula": "Ag", "share_of_atoms": 0.151}], "energy_above_that_mixture_meV_per_atom": -30}, "notes_on_the_results": {"notes": ["The relaxed crystal is itself among the listed phases, one from the Materials Project, and the Materials Project or the COD lists a sample in its space group."]}, "run_times": {"relaxation_and_ground_state": ["r²SCAN single point, 2 runs (11 atoms): 87 s (200 k-points, light settings) and 5.5 min (45 k-points, spin-polarised) on 4 vCPUs (AMD EPYC).", "r²SCAN single point, 16 runs (spin-polarised): from 66 s (11 atoms, 240 k-points, light settings) to 21 min (22 atoms, 120 k-points, light settings) on 16 vCPUs (AMD EPYC), summing to 98 min.", "r²SCAN single point, 3 runs (22 atoms, spin-polarised): from 12 min (200 k-points) to 34 min (192 k-points) on 32 vCPUs (AMD EPYC), summing to 62 min.", "r²SCAN relaxation, with its SCF unconverged (11 atoms, 135 k-points, spin-polarised): 1.7 min on 16 vCPUs (AMD EPYC).", "r²SCAN relaxation, 2 runs (spin-polarised): 5.2 min (22 atoms, 75 k-points, 4 steps) and 8.1 min (11 atoms, 135 k-points, 6 steps) on 16 vCPUs (AMD EPYC).", "r²SCAN relaxation, 2 runs (22 atoms, spin-polarised, 4 steps): 10 min (75 k-points) and 36 min (200 k-points) on 32 vCPUs (AMD EPYC).", "r²SCAN single point, with its SCF unconverged (22 atoms, 192 k-points, spin-polarised): 12 min on 16 vCPUs (AMD EPYC).", "r²SCAN single point with band energies, with its SCF unconverged, 4 runs (22 atoms, 192 k-points, bands at 154 k-points, spin-polarised): 8.4 to 18 min each on 16 vCPUs (AMD EPYC), summing to 54 min.", "r²SCAN single point with band energies, 2 runs (22 atoms, 192 k-points, bands at 154 k-points, spin-polarised): 17 to 34 min each on 32 vCPUs (AMD EPYC).", "r²SCAN single point with density of states (22 atoms, 36 k-points, 288-point k-mesh for the density of states, spin-polarised): 18 min on 16 vCPUs (AMD EPYC).", "r²SCAN+SOC single point with density of states, with its SCF unconverged (22 atoms, 36 k-points, 288-point k-mesh for the density of states): 35 min on 16 vCPUs (AMD EPYC).", "r²SCAN+SOC single point with density of states (22 atoms, 36 k-points, 288-point k-mesh for the density of states): 68 min on 32 vCPUs (AMD EPYC).", "Together these used 183 vCPU-hours."]}}